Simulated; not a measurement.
{"material": "amorphous Si₅₄N₄₆ at 2.782 g/cm³", "nominal_atomic_percent": {"N": 46.0, "Si": 54.0}, "how_its_cells_were_made": "Learned potentials (NEPs) cooled 6 melts of about 100 atoms (starting temperature 3600 to 4400 K) at 6.8 to 31 K/ps, at the stated density. Of several coolings of each, the amorphous one of lowest energy was annealed by the learned potential PET-MAD. The amorphous ones were 6 from NEP89. VASP, in r²SCAN+rVV10 without spin, then relaxed each glass's atoms at 0 K. Springs hindered gas molecules from forming while it was hot. The density is an input. So fast a quench leaves far more dangling bonds than a real film has, and the composition may really crystallise or unmix.", "cell": "Number 1 of 6. One cell's values scatter about the glass's.", "atoms_in_the_cell": {"N": 46, "Si": 54}, "structure": {"method": "A learned potential's quench, last relaxed in r²SCAN+rVV10 by our DFT code.", "cubic_cell_side_angstrom": 10.885, "positions_angstrom": {"N": [[3.71, 8.13, 2.81], [10.02, 9.69, 2.01], [5.66, 6.88, 10.17], [10.71, 10.1, 10.51], [7.84, 2.95, 10.28], [9.63, 7.86, 6.67], [6.62, 7.22, 1.97], [10.82, 7.37, 9.34], [10.84, 3.6, 4.37], [5.59, 10.06, 1.6], [7.06, 0.66, 8.61], [8.28, 5.93, 0.03], [9.47, 6.72, 2.26], [1.05, 7.82, 1.27], [10.8, 10.07, 7.71], [9.13, 5.38, 5.69], [9.05, 1.26, 6.63], [2.84, 2.27, 5.21], [6.85, 7.05, 6.56], [4.33, 8.45, 6.0], [3.68, 8.71, 0.05], [3.2, 10.55, 4.32], [9.76, 1.61, 2.94], [7.69, 10.73, 3.24], [2.77, 10.27, 7.16], [2.61, 6.28, 10.79], [1.45, 7.89, 6.56], [0.04, 5.28, 0.33], [9.74, 10.18, 4.9], [8.05, 0.17, 0.37], [0.85, 0.94, 5.63], [5.75, 9.12, 8.33], [6.46, 1.95, 1.77], [8.24, 8.16, 4.18], [8.28, 8.46, 10.04], [2.11, 10.28, 1.73], [6.17, 4.56, 0.98], [8.61, 5.81, 8.41], [9.77, 1.38, 9.22], [3.32, 7.3, 8.37], [0.16, 7.96, 4.1], [1.63, 1.74, 3.01], [7.03, 9.93, 6.09], [8.83, 3.91, 1.87], [1.69, 1.04, 9.28], [5.74, 8.98, 3.95]], "Si": [[6.94, 0.3, 1.75], [9.1, 9.7, 0.13], [2.52, 0.44, 5.77], [6.09, 5.48, 6.11], [6.01, 8.59, 6.71], [0.31, 1.88, 1.89], [3.99, 3.86, 9.16], [8.08, 4.02, 8.76], [0.14, 0.21, 9.12], [9.71, 2.5, 7.82], [5.42, 0.0, 8.82], [3.06, 6.43, 3.52], [6.62, 6.15, 0.54], [9.3, 3.24, 3.47], [1.03, 3.82, 0.68], [2.61, 8.68, 1.42], [6.47, 8.46, 9.78], [2.9, 0.58, 2.79], [7.85, 4.83, 4.61], [4.39, 3.01, 4.59], [5.65, 2.11, 6.35], [4.55, 3.94, 0.64], [7.36, 3.3, 1.01], [9.69, 8.47, 5.03], [9.43, 5.38, 1.17], [3.0, 8.5, 7.12], [2.89, 5.53, 7.74], [7.39, 0.66, 6.84], [3.87, 7.21, 10.0], [10.64, 7.98, 2.43], [3.96, 5.26, 5.34], [4.13, 9.12, 4.43], [5.52, 8.48, 2.37], [3.13, 0.74, 8.22], [5.06, 9.84, 10.86], [1.78, 2.84, 9.53], [7.94, 6.81, 3.16], [10.84, 4.91, 5.61], [7.24, 9.56, 4.43], [0.9, 3.87, 7.53], [5.99, 3.85, 7.81], [8.53, 6.53, 6.84], [2.82, 5.22, 1.38], [10.34, 0.17, 6.26], [8.15, 1.29, 9.84], [0.5, 10.6, 1.13], [9.38, 10.86, 3.33], [9.07, 6.88, 9.66], [3.08, 2.77, 6.99], [1.17, 2.31, 4.58], [0.91, 6.73, 10.71], [4.71, 2.23, 2.27], [0.09, 8.29, 7.68], [1.2, 6.92, 5.04]]}}, "density": {"method": "It's an input.", "g_per_cm3": 2.78}, "pressure": {"method": "The static pressure at that density, in r²SCAN+rVV10 by our DFT code.", "known_error": "It was within 1.5 GPa of VASP's in 19 films. It depends on the quench, and isn't a prediction of a deposited film's stress.", "gpa": -5.4}, "thermal_conductivity": {"method": "Calculated by the harmonic theory of Allen and Feldman, in r²SCAN+rVV10 without spin, by our plane-wave PAW DFT code. That relaxed the cell's atoms again at its volume, to 0.003 eV/Å, and found its force constants by perturbation theory, at 500 eV and the k-point (¼, ¼, ¼). They were interpolated to 4×4×4 wavevectors, with the long-ranged forces of the Born charges. A mode's diffusivity sums its couplings to the others by the heat flux, and we gave that sum's delta function a Gaussian's standard deviation of 1.5 meV, which is four spacings of the lower half of the modes. The modes have Bose–Einstein statistics, and the structure is frozen at every temperature. Anharmonicity, the long free paths of sound waves, any electrons' heat and a film's interfaces are left out.", "known_error": "It failed its check, and can read far too low. For 17 films of silicon nitride, silicon and carbon at room temperature, it gave a median 0.7 of the measured value, and 0.4 to 1.0 for eight in ten. It told them apart no better than one constant does. Hydrogenated silicon came out at a third of the measured value, and a bulk diamond-like carbon at under a tenth. Three carbon films read 0.8 to 1.5 at room temperature, and 0.4 to 0.9 at 100 K.", "cautions": ["Some of these results are doubtful; see the notes after them."], "at_300_k_w_per_m_k": 1.17, "along_x_y_and_z_at_300_k_w_per_m_k": [1.22, 1.11, 1.18], "by_temperature_w_per_m_k": {"100 K": 0.494, "150 K": 0.759, "200 K": 0.947, "250 K": 1.08, "300 K": 1.17, "400 K": 1.29, "500 K": 1.36, "600 K": 1.4}, "notes_on_the_results": {"cautions": ["In this cell, halving or doubling the Gaussian changes the value at 100 K by 22%."]}}, "dielectric_response": {"method": "Perturbation theory in r²SCAN+rVV10 by our DFT code, on a shifted 2×2×2 mesh, with the ions' part from the harmonic modes at Γ. One soft mode can dominate that part in a cell.", "known_error": "These weren't checked against measurements, and defect levels in a quenched cell's gap can inflate them. In 16 cells the electronic constant was a median 7% above that of a method in VASP, and the static one 11%.", "electronic_dielectric_constant": 7.86, "static_dielectric_constant": 12.9, "mean_born_charges_e": {"N": -2.9, "Si": 2.47}}, "run_times": ["r²SCAN+rVV10 relaxation, perturbation theory with a field and Allen–Feldman sums in our DFT code (100 atoms): 588 s on 16 vCPUs (AMD EPYC)."]}